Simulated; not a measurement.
{"formula": "AlBr3", "space_group": "P2_1/c", "property": "relaxed structure and ground state", "method": {"name": "PBE+D3", "program": "dft", "in_general": "The crystal is relaxed with density functional theory in a plane-wave PAW code, using PBE+D3, with spin. That is PBE, a GGA functional, with the D3(BJ) correction for dispersion forces. DFT starts from a learned potential's guess (PET-MAD or PET-OMat) where that lies near the starting structure, and from the starting structure too where the guess goes far. A few collinear magnetic orders are tried wherever a moment survives, and the relaxation keeps the starting symmetry unless such an order lowers it. All this is at 0 K, for perfectly ordered crystals, without zero-point energy, spin–orbit coupling or a Hubbard U."}, "structure": {"cell": {"a": 7.466, "b": 6.985, "c": 10.138, "beta": 96.61}, "sites": [["Al", "4e", 0.2009, 0.0939, 0.0492], ["Br", "4e", 0.0794, 0.5706, 0.3474], ["Br", "4e", 0.2508, 0.0958, 0.5065], ["Br", "4e", 0.4099, 0.5883, 0.6688]], "relaxed_in": "PBE+D3", "starting_structure": "a measured one from the Crystallography Open Database", "before_relaxation": {"space_group": "P2_1/c", "cell": {"a": 7.525, "b": 7.095, "c": 10.301, "beta": 96.45}, "sites": [["Al", "4e", 0.1975, 0.0918, 0.0508], ["Br", "4e", 0.0815, 0.5686, 0.3537], ["Br", "4e", 0.2499, 0.1075, 0.5096], ["Br", "4e", 0.4007, 0.5847, 0.6676]]}}, "values": {"volume_Å3_per_atom": 32.82, "density_g_per_cm3": 3.37, "formation_energy_eV_per_atom": -1.053, "band_gap_eV": 3.92, "least_direct_gap_eV": 3.92, "magnetic_order": "none"}, "measured": ["Measured at 293 K: a = 7.525 Å, b = 7.095 Å, c = 10.301 Å and β = 96.45° (Acta Chemica Scandinavica, 1997; COD 1557154). The relaxed volume is 3.9% smaller. In the measured cell, the relaxed fractional coordinates put every atom within 0.09 Å of its measured place."], "notes_on_the_results": {"notes": ["Relaxed AlBr₃: space group P2_1/c, 16 atoms in the primitive cell, 32.82 Å³ per atom, 3.37 g/cm³", "Neighbours: Al has 4 Br at 2.25 to 2.45 Å [AlBr₄ tetrahedron, angles 94 to 122°]. Br1 has 2 Al at 2.43 and 2.45 Å (86° apart). Br2 has 1 Al at 2.25 Å. Br3 has 1 Al at 2.26 Å. The shortest Al–Al distance is 3.32 Å.", "The strongest bonds, judged by their lengths, form separate Al₂Br₆ groups, and the shortest contact between those is Al–Br at 3.85 Å.", "Formation energy: −1.053 eV per atom, from fcc Al (space group Fm-3m) and solid Br₂ (space group Cmce).", "Magnetism: no moments survive from a start with parallel spins.", "Band gap (PBE+D3): 3.92 eV, direct, at Γ."]}, "run_times": {"this_calculation": ["PBE+D3 single point (16 atoms, 18 k-points, spin-polarised): 14 s on 4 vCPUs (Intel Xeon).", "PBE+D3 relaxation (16 atoms, 18 k-points, 8 steps): 11 s on 4 vCPUs (AMD EPYC).", "PBE+D3 relaxation (16 atoms, 72 k-points, 2 steps): 4 s on 16 vCPUs (AMD EPYC).", "PBE+D3 single point with band energies (16 atoms, 18 k-points, bands at 53 k-points): 6 s on 16 vCPUs (Intel Xeon).", "PBE+D3 single point with band energies (16 atoms, 18 k-points, bands at 5 k-points): 4 s on 4 vCPUs (Intel Xeon).", "s-dftd3, D3 dispersion energies at several volumes (16 atoms): 1 s on 4 vCPUs (AMD EPYC).", "Together these used 4.7 vCPU-minutes."]}}